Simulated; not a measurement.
{"material": "HfMo₂ on ZnSe(001)", "family": "metallic compounds on III–V and II–VI semiconductors", "design": {"semiconductor": "ZnSe", "face": "(001)", "contact": "HfMo2"}, "name": "HfMo₂ on ZnSe(001)", "semiconductor": "ZnSe", "semiconductor_face": "(001)", "contact": "HfMo2", "contact_structure": "relaxed from COD 1522747", "contact_space_group": "Fd-3m", "spin": "none, so any magnetic order is left out", "terminating_element": null, "segregated_element": null, "method": "Periodic cells of alternating semiconductor and contact, each with two interfaces and its own orientation of the contact, which takes the strain. The learned potential PET-MAD chose each cell's endings and arrangement. Our DFT code then relaxed all but the semiconductor's middle in r²SCAN (PAW, 480 eV). A barrier joins r²SCAN's Fermi level to the bulk's HSE06 band edges through the electrostatic potential in that middle, with spin–orbit coupling in the valence edge. It and the interface energy are means of the cell's two interfaces. The interface energy is against the bulk semiconductor and the strained contact, whose strain energy is the learned potential's, at the chemical potentials given, which are in the middle of any range that is left free, and against the pure element for any added atoms. That with no reservoir has each cell at the potentials that favour it least, of those that the two crystals allow. A relaxation has settled once its forces are under 0.12 eV/Å and the next step promises under 0.03 eV, or once they are under 0.35 eV/Å and two steps have gained under 0.03 eV.", "check_against_measurements": {"summary": "This method failed its comparison with measurements on such contacts. Against 47 published barriers of cleanly laid contacts on III–V crystals, nearly all pure metals and two on an antimony-covered face, it was 0.30 eV off (root mean square), and 0.19 eV too low on average. The difference between two contacts on one crystal was 0.22 eV off, which is worse than the 0.17 eV of predicting none, though the difference between two semiconductors under one metal did beat that. These compounds, the ordered alloys and interface energies are unchecked. So these values are this method's, and aren't known to be a real contact's.", "properties": {}}, "notes": ["every interface is clean and at 0 K; the search lets the outer 3 to 4 Å of each crystal mix, which for a reactive metal can take up most or all of the contact, as that may be only 11 Å thick", "the search is short and can miss the lowest arrangement, and the barriers have no image lowering or band bending", "the k-mesh is shifted to leave out the zone's centre, so states at a band's very edge aren't sampled; a negative barrier means that the Fermi level lies in the band, and its size is rough", "VASP supplied the band edges' small steps from the k-mesh to the true extrema, and the spin–orbit shift", "the comparison with measurements above has no II–VI crystal; in a separate one, electron barriers on ZnS, ZnTe and CdTe were nearly 0.4 eV too low"], "caution": "Some of these results are doubtful; see the notes after them.", "electron_barrier_eV": 0.94, "hole_barrier_eV": 1.35, "hse06_band_gap_eV": 2.29, "interface_energy_J_per_m2": 0.4, "interface_energy_with_no_reservoir_J_per_m2": 1.2, "values_are": "means over the cells", "cells_without_a_result": 0, "barrier_standard_error_eV": 0.14, "barrier_standard_error_is": "from the difference between a cell's two interfaces", "chemical_potentials_against_the_elements_eV": {"Zn": -0.85, "Se": -0.85, "Hf": -0.25, "Mo": -0.13}, "cells": [{"contact_face": "(311)", "contact_strains_percent": [6.2, -4.0], "area_angstrom2": 48.2, "formula": "Hf13Mo21Se29Zn24", "electron_barrier_eV": 0.91, "hole_barrier_eV": 1.38, "interface_energy_J_per_m2": 0.49, "rough_electron_barriers_at_the_semiconductors_upper_and_lower_faces_from_the_field_in_its_middle_eV": [0.63, 1.19], "k_mesh": [6, 4, 1], "largest_force_eV_per_angstrom": 0.044, "relaxation_settled": true, "thickest_mixed_layer_angstrom": 2.1, "contact_atoms": 34, "contact_atoms_over_3.6_angstrom_from_the_semiconductors": 17, "structure_from_the_learned_potential": {"lattice_angstrom": [[4.007, 4.007, 0.0], [-8.015, 4.007, 0.0], [-0.73, -2.376, 37.658]], "species": ["Hf", "Mo", "Mo", "Mo", "Hf", "Mo", "Hf", "Se", "Hf", "Mo", "Mo", "Se", "Se", "Se", "Zn", "Zn", "Zn", "Se", "Se", "Se", "Zn", "Zn", "Zn", "Se", "Se", "Se", "Zn", "Zn", "Zn", "Se", "Se", "Se", "Zn", "Zn", "Zn", "Se", "Se", "Se", "Zn", "Zn", "Zn", "Se", "Se", "Se", "Zn", "Zn", "Zn", "Se", "Se", "Se", "Zn", "Zn", "Zn", "Se", "Se", "Se", "Zn", "Zn", "Se", "Se", "Se", "Hf", "Se", "Hf", "Mo", "Mo", "Zn", "Hf", "Mo", "Hf", "Mo", "Mo", "Mo", "Hf", "Mo", "Hf", "Mo", "Mo", "Mo", "Hf", "Mo", "Hf", "Mo", "Mo", "Mo", "Hf", "Mo"], "cartesian_positions_angstrom": [[1.615, 4.523, -15.595], [-5.508, 5.643, -15.31], [-3.522, 7.616, -15.307], [-1.459, 3.583, -15.26], [-4.564, 2.672, -15.092], [0.196, 1.926, -14.079], [-3.142, 5.208, -13.496], [-5.978, 4.099, -13.279], [2.587, 3.562, -12.947], [-0.244, 4.486, -13.002], [-2.354, 2.376, -12.994], [-0.022, 2.323, -11.481], [-4.021, 6.295, -11.134], [-3.988, 2.245, -11.062], [-1.997, 4.662, -10.893], [-6.039, 5.859, -9.754], [-2.056, 1.858, -9.664], [-6.044, 3.831, -8.576], [-1.982, 3.992, -8.537], [2.04, 3.882, -8.401], [-4.099, 4.043, -7.158], [0.003, 4.036, -7.053], [-7.892, 4.003, -7.045], [-4.001, 5.993, -5.663], [-0.008, 2.014, -5.666], [0.001, 6.047, -5.686], [-2.004, 2.004, -4.25], [-2.004, 6.011, -4.25], [2.004, 2.004, -4.25], [-2.004, 4.007, -2.834], [-6.011, 4.007, -2.834], [2.004, 4.007, -2.834], [0.0, 0.0, -1.417], [0.0, 4.007, -1.417], [-4.007, 4.007, -1.417], [0.0, 2.004, 0.0], [0.0, 6.011, 0.0], [-4.007, 6.011, 0.0], [-2.004, 6.011, 1.417], [2.004, 2.004, 1.417], [-2.004, 2.004, 1.417], [-6.011, 4.007, 2.834], [2.004, 4.007, 2.834], [-2.004, 4.007, 2.834], [0.0, 4.007, 4.25], [-4.007, 4.007, 4.25], [-8.014, 4.007, 4.25], [-0.019, 5.99, 5.653], [-3.994, 6.023, 5.682], [0.017, 2.014, 5.71], [-2.041, 1.942, 7.027], [-1.976, 6.103, 7.091], [-5.962, 5.934, 7.125], [-2.207, 3.977, 8.428], [2.12, 4.036, 8.59], [-6.125, 4.003, 8.581], [-0.081, 3.706, 9.35], [-4.179, 4.43, 9.835], [0.421, 1.811, 11.013], [-3.856, 6.47, 11.296], [-0.388, 5.148, 11.398], [2.264, 4.356, 11.453], [-4.948, 3.88, 12.646], [-0.32, 3.11, 13.227], [-7.414, 4.232, 13.282], [-3.22, 2.249, 13.398], [-5.512, 6.238, 13.552], [-2.428, 5.439, 13.618], [2.319, 4.637, 14.482], [-4.956, 3.959, 15.364], [-0.032, 5.048, 15.586], [-4.039, 7.052, 15.594], [-2.048, 3.078, 15.636], [0.85, 2.106, 15.948], [-2.394, 5.451, 16.704], [2.339, 4.679, 17.59], [-4.756, 5.786, 17.851], [-0.766, 3.764, 17.847], [-6.742, 3.78, 17.893], [-3.845, 2.864, 18.142], [0.887, 2.141, 18.995], [-2.381, 5.404, 19.813], [-1.478, 2.481, 20.123], [-5.485, 4.518, 20.095], [0.534, 4.495, 20.116], [3.441, 3.6, 20.422], [-3.841, 2.852, 21.217]]}, "structure_relaxed_in_r2scan": {"lattice_angstrom": [[4.007, 4.007, 0.0], [-8.015, 4.007, 0.0], [-0.695, -2.403, 37.739]], "species": ["Hf", "Mo", "Mo", "Mo", "Hf", "Mo", "Hf", "Se", "Hf", "Mo", "Mo", "Se", "Se", "Se", "Zn", "Zn", "Zn", "Se", "Se", "Se", "Zn", "Zn", "Zn", "Se", "Se", "Se", "Zn", "Zn", "Zn", "Se", "Se", "Se", "Zn", "Zn", "Zn", "Se", "Se", "Se", "Zn", "Zn", "Zn", "Se", "Se", "Se", "Zn", "Zn", "Zn", "Se", "Se", "Se", "Zn", "Zn", "Zn", "Se", "Se", "Se", "Zn", "Zn", "Se", "Se", "Se", "Hf", "Se", "Hf", "Mo", "Mo", "Zn", "Hf", "Mo", "Hf", "Mo", "Mo", "Mo", "Hf", "Mo", "Hf", "Mo", "Mo", "Mo", "Hf", "Mo", "Hf", "Mo", "Mo", "Mo", "Hf", "Mo"], "cartesian_positions_angstrom": [[1.608, 4.531, -15.602], [-5.514, 5.676, -15.329], [-3.556, 7.614, -15.304], [-1.455, 3.58, -15.289], [-4.57, 2.666, -15.117], [0.17, 1.939, -14.092], [-3.148, 5.212, -13.509], [-5.92, 4.076, -13.289], [2.542, 3.571, -12.905], [-0.252, 4.517, -13.004], [-2.39, 2.391, -13.008], [0.019, 2.309, -11.495], [-3.994, 6.313, -11.14], [-4.011, 2.248, -11.045], [-2.022, 4.568, -10.938], [-5.961, 5.849, -9.755], [-2.127, 1.857, -9.616], [-6.036, 3.829, -8.552], [-1.982, 4.006, -8.524], [2.042, 3.87, -8.382], [-4.088, 4.043, -7.153], [-0.007, 4.028, -7.049], [-7.886, 4.011, -7.037], [-3.999, 5.994, -5.652], [-0.007, 2.014, -5.649], [0.002, 6.045, -5.674], [-2.004, 2.004, -4.25], [-2.004, 6.011, -4.25], [2.004, 2.004, -4.25], [-2.004, 4.007, -2.834], [-6.011, 4.007, -2.834], [2.004, 4.007, -2.834], [0.0, 0.0, -1.417], [0.0, 4.007, -1.417], [-4.007, 4.007, -1.417], [0.0, 2.004, 0.0], [0.0, 6.011, 0.0], [-4.007, 6.011, 0.0], [-2.004, 6.011, 1.417], [2.004, 2.004, 1.417], [-2.004, 2.004, 1.417], [-6.011, 4.007, 2.834], [2.004, 4.007, 2.834], [-2.004, 4.007, 2.834], [0.0, 4.007, 4.25], [-4.007, 4.007, 4.25], [-8.014, 4.007, 4.25], [-0.005, 5.996, 5.63], [-3.998, 6.026, 5.67], [0.017, 2.012, 5.691], [-2.038, 1.913, 7.024], [-1.96, 6.133, 7.059], [-5.978, 5.946, 7.12], [-2.163, 3.993, 8.361], [2.13, 4.024, 8.572], [-6.121, 4.011, 8.565], [-0.072, 3.725, 9.386], [-4.122, 4.594, 9.659], [0.402, 1.819, 11.038], [-3.867, 6.42, 11.294], [-0.376, 5.15, 11.401], [2.264, 4.346, 11.5], [-4.997, 3.864, 12.732], [-0.307, 3.097, 13.265], [-7.445, 4.228, 13.321], [-3.245, 2.258, 13.431], [-5.536, 6.204, 13.607], [-2.435, 5.467, 13.633], [2.291, 4.611, 14.497], [-4.951, 3.951, 15.42], [-0.036, 5.031, 15.636], [-4.048, 7.052, 15.634], [-2.056, 3.076, 15.664], [0.844, 2.101, 15.993], [-2.393, 5.435, 16.748], [2.336, 4.653, 17.628], [-4.756, 5.778, 17.908], [-0.766, 3.761, 17.895], [-6.739, 3.764, 17.922], [-3.843, 2.856, 18.181], [0.89, 2.128, 19.04], [-2.369, 5.395, 19.872], [-1.462, 2.48, 20.157], [-5.482, 4.507, 20.149], [0.543, 4.483, 20.157], [3.468, 3.573, 20.489], [-3.828, 2.84, 21.275]]}}, {"contact_face": "(111)", "contact_strains_percent": [6.2, 2.2], "area_angstrom2": 80.3, "formula": "Hf24Mo39Se47Zn39", "electron_barrier_eV": 0.89, "hole_barrier_eV": 1.4, "interface_energy_J_per_m2": 0.33, "rough_electron_barriers_at_the_semiconductors_upper_and_lower_faces_from_the_field_in_its_middle_eV": [0.75, 1.02], "k_mesh": [6, 2, 1], "largest_force_eV_per_angstrom": 0.101, "relaxation_settled": true, "thickest_mixed_layer_angstrom": 2.2, "contact_atoms": 63, "contact_atoms_over_3.6_angstrom_from_the_semiconductors": 42, "structure_from_the_learned_potential": {"lattice_angstrom": [[4.007, 4.007, 0.0], [-12.022, 8.015, 0.0], [-0.125, -0.417, 39.311]], "species": ["Mo", "Mo", "Mo", "Mo", "Mo", "Mo", "Mo", "Mo", "Mo", "Hf", "Hf", "Hf", "Mo", "Mo", "Mo", "Zn", "Hf", "Hf", "Se", "Se", "Se", "Se", "Se", "Hf", "Zn", "Zn", "Zn", "Se", "Se", "Se", "Se", "Se", "Zn", "Zn", "Zn", "Zn", "Zn", "Se", "Se", "Se", "Se", "Se", "Zn", "Zn", "Zn", "Zn", "Zn", "Se", "Se", "Se", "Se", "Se", "Zn", "Zn", "Zn", "Zn", "Zn", "Se", "Se", "Se", "Se", "Se", "Zn", "Zn", "Zn", "Zn", "Zn", "Se", "Se", "Se", "Se", "Se", "Zn", "Zn", "Zn", "Zn", "Zn", "Se", "Se", "Se", "Se", "Se", "Zn", "Zn", "Zn", "Zn", "Zn", "Se", "Se", "Se", "Se", "Se", "Zn", "Zn", "Zn", "Zn", "Se", "Se", "Zn", "Se", "Se", "Se", "Se", "Se", "Hf", "Hf", "Hf", "Mo", "Mo", "Mo", "Hf", "Hf", "Hf", "Mo", "Mo", "Mo", "Mo", "Mo", "Mo", "Mo", "Mo", "Mo", "Hf", "Hf", "Hf", "Mo", "Mo", "Mo", "Hf", "Hf", "Hf", "Mo", "Mo", "Mo", "Mo", "Mo", "Mo", "Mo", "Mo", "Mo", "Hf", "Hf", "Hf", "Mo", "Mo", "Mo", "Hf", "Hf", "Hf"], "cartesian_positions_angstrom": [[-9.27, 9.446, -15.298], [-2.577, 2.795, -15.249], [-6.614, 8.768, -15.277], [-3.202, 5.461, -15.207], [2.08, 4.094, -15.256], [0.062, 2.1, -15.248], [-8.6, 6.777, -15.235], [-3.891, 8.115, -15.192], [-1.175, 7.473, -15.161], [-7.231, 11.471, -13.84], [-0.591, 4.807, -13.617], [-5.878, 6.161, -13.621], [-5.115, 9.242, -13.274], [1.557, 2.57, -13.236], [-3.68, 4.122, -13.068], [-2.641, 7.009, -13.031], [-1.514, 1.62, -12.854], [-8.14, 8.474, -12.814], [-8.454, 10.922, -11.524], [-7.715, 6.259, -11.432], [-4.278, 6.11, -11.337], [0.384, 6.317, -11.255], [-0.057, 3.019, -11.109], [-1.923, 5.229, -10.73], [-10.048, 10.123, -9.644], [-1.813, 2.003, -9.541], [-6.178, 5.952, -9.442], [-9.988, 7.975, -8.701], [-6.021, 8.131, -8.612], [-2.059, 7.706, -8.69], [-2.04, 4.091, -8.337], [2.082, 4.052, -8.255], [-7.997, 8.027, -7.187], [-4.099, 7.976, -7.156], [-4.23, 4.007, -7.093], [-11.765, 8.002, -7.056], [0.026, 4.039, -6.923], [0.011, 1.991, -5.648], [-8.009, 6.001, -5.724], [-8.001, 10.006, -5.678], [-0.01, 6.063, -5.638], [-4.031, 5.994, -5.694], [-6.011, 10.018, -4.25], [-2.004, 6.011, -4.25], [-6.011, 6.011, -4.25], [2.004, 2.004, -4.25], [-2.004, 2.004, -4.25], [-10.018, 8.014, -2.834], [-2.004, 8.014, -2.834], [-6.011, 8.014, -2.834], [2.004, 4.007, -2.834], [-2.004, 4.007, -2.834], [-4.007, 8.014, -1.417], [0.0, 4.007, -1.417], [-4.007, 4.007, -1.417], [-8.014, 8.014, -1.417], [0.0, 0.0, -1.417], [-8.014, 6.011, 0.0], [0.0, 6.011, 0.0], [-4.007, 6.011, 0.0], [-8.014, 10.018, 0.0], [0.0, 2.004, 0.0], [-2.004, 6.011, 1.417], [2.004, 2.004, 1.417], [-2.004, 2.004, 1.417], [-6.011, 6.011, 1.417], [-6.011, 10.018, 1.417], [-2.004, 8.014, 2.834], [2.004, 4.007, 2.834], [-2.004, 4.007, 2.834], [-6.011, 8.014, 2.834], [-10.018, 8.014, 2.834], [0.0, 4.007, 4.25], [-8.014, 8.014, 4.25], [0.0, 0.0, 4.25], [-4.007, 4.007, 4.25], [-4.007, 8.014, 4.25], [0.018, 6.004, 5.677], [-8.064, 10.022, 5.695], [-0.024, 1.998, 5.702], [-3.976, 6.015, 5.669], [-8.019, 6.014, 5.679], [-5.984, 6.019, 7.007], [-6.04, 10.036, 7.022], [-1.978, 5.853, 7.079], [1.952, 2.082, 7.133], [-2.024, 2.064, 7.157], [-5.934, 3.988, 8.405], [-9.997, 8.012, 8.482], [-6.047, 8.023, 8.482], [-1.82, 3.988, 8.614], [1.895, 4.04, 8.642], [-3.967, 8.004, 9.646], [-3.89, 3.77, 9.698], [0.005, 0.008, 9.772], [-8.057, 8.112, 10.002], [-8.785, 10.108, 11.349], [0.03, 5.92, 11.403], [1.426, 3.908, 11.246], [-9.324, 6.734, 11.819], [-0.297, 1.665, 11.831], [-3.119, 8.148, 11.903], [-6.416, 7.665, 11.945], [-3.388, 5.038, 12.019], [-0.846, 4.205, 13.194], [-7.344, 11.289, 13.238], [-5.751, 5.677, 13.381], [1.608, 2.28, 13.55], [-4.961, 8.884, 13.599], [-3.812, 3.203, 13.707], [-8.134, 7.953, 14.063], [-1.711, 1.18, 14.13], [-2.856, 6.6, 14.229], [0.403, 3.178, 15.665], [-6.193, 9.961, 15.655], [-8.896, 10.596, 15.643], [-7.498, 5.276, 15.723], [-0.276, 5.802, 15.729], [-2.278, 3.831, 15.738], [-10.904, 8.612, 15.701], [-5.512, 7.285, 15.759], [-4.869, 4.533, 15.813], [-2.891, 6.561, 17.349], [-1.578, 1.192, 17.291], [-8.22, 7.925, 17.255], [-0.683, 4.314, 17.788], [-7.354, 11.017, 17.736], [-6.008, 5.705, 17.806], [-3.796, 3.438, 18.357], [1.54, 2.105, 18.289], [-5.118, 8.819, 18.308], [-1.132, 2.772, 19.903], [-7.806, 9.47, 19.844], [-2.457, 8.137, 19.921], [-1.792, 5.453, 19.922], [3.547, 4.112, 19.863], [-7.126, 6.799, 19.885], [0.873, 4.775, 19.896], [-9.805, 7.464, 19.852], [-4.457, 6.131, 19.918], [-3.792, 3.451, 21.47], [1.535, 2.123, 21.436], [-5.125, 8.803, 21.457], [-1.579, 1.231, 21.996], [-8.251, 7.916, 21.976], [-2.891, 6.582, 22.03], [-0.685, 4.362, 22.517], [-7.372, 11.031, 22.425], [-6.016, 5.69, 22.52]]}, "structure_relaxed_in_r2scan": {"lattice_angstrom": [[4.007, 4.007, 0.0], [-12.022, 8.015, 0.0], [-0.123, -0.438, 39.344]], "species": ["Mo", "Mo", "Mo", "Mo", "Mo", "Mo", "Mo", "Mo", "Mo", "Hf", "Hf", "Hf", "Mo", "Mo", "Mo", "Zn", "Hf", "Hf", "Se", "Se", "Se", "Se", "Se", "Hf", "Zn", "Zn", "Zn", "Se", "Se", "Se", "Se", "Se", "Zn", "Zn", "Zn", "Zn", "Zn", "Se", "Se", "Se", "Se", "Se", "Zn", "Zn", "Zn", "Zn", "Zn", "Se", "Se", "Se", "Se", "Se", "Zn", "Zn", "Zn", "Zn", "Zn", "Se", "Se", "Se", "Se", "Se", "Zn", "Zn", "Zn", "Zn", "Zn", "Se", "Se", "Se", "Se", "Se", "Zn", "Zn", "Zn", "Zn", "Zn", "Se", "Se", "Se", "Se", "Se", "Zn", "Zn", "Zn", "Zn", "Zn", "Se", "Se", "Se", "Se", "Se", "Zn", "Zn", "Zn", "Zn", "Se", "Se", "Zn", "Se", "Se", "Se", "Se", "Se", "Hf", "Hf", "Hf", "Mo", "Mo", "Mo", "Hf", "Hf", "Hf", "Mo", "Mo", "Mo", "Mo", "Mo", "Mo", "Mo", "Mo", "Mo", "Hf", "Hf", "Hf", "Mo", "Mo", "Mo", "Hf", "Hf", "Hf", "Mo", "Mo", "Mo", "Mo", "Mo", "Mo", "Mo", "Mo", "Mo", "Hf", "Hf", "Hf", "Mo", "Mo", "Mo", "Hf", "Hf", "Hf"], "cartesian_positions_angstrom": [[-9.302, 9.472, -15.312], [-2.568, 2.848, -15.296], [-6.618, 8.775, -15.267], [-3.233, 5.502, -15.256], [2.06, 4.108, -15.24], [0.03, 2.13, -15.276], [-8.624, 6.786, -15.23], [-3.902, 8.132, -15.233], [-1.189, 7.526, -15.205], [-7.282, 11.488, -13.861], [-0.602, 4.866, -13.761], [-5.872, 6.172, -13.634], [-5.108, 9.304, -13.264], [1.589, 2.589, -13.229], [-3.708, 4.077, -13.091], [-2.633, 7.084, -13.063], [-1.539, 1.729, -12.876], [-8.206, 8.442, -12.841], [-8.408, 10.834, -11.502], [-7.64, 6.28, -11.454], [-4.22, 6.128, -11.356], [0.282, 6.216, -11.277], [-0.019, 2.888, -11.027], [-1.973, 4.97, -10.848], [-9.991, 10.061, -9.623], [-1.849, 1.924, -9.584], [-6.091, 5.981, -9.402], [-9.966, 7.918, -8.659], [-6.013, 8.171, -8.584], [-2.063, 7.755, -8.636], [-2.068, 4.017, -8.361], [2.086, 4.016, -8.243], [-7.988, 8.018, -7.172], [-4.071, 8.009, -7.148], [-4.238, 4.028, -7.08], [-11.753, 7.999, -7.039], [-0.001, 4.032, -6.956], [0.01, 1.996, -5.64], [-8.01, 6.012, -5.693], [-8.0, 9.999, -5.661], [-0.012, 6.054, -5.638], [-4.022, 6.013, -5.674], [-6.011, 10.018, -4.25], [-2.004, 6.011, -4.25], [-6.011, 6.011, -4.25], [2.004, 2.004, -4.25], [-2.004, 2.004, -4.25], [-10.018, 8.014, -2.834], [-2.004, 8.014, -2.834], [-6.011, 8.014, -2.834], [2.004, 4.007, -2.834], [-2.004, 4.007, -2.834], [-4.007, 8.014, -1.417], [0.0, 4.007, -1.417], [-4.007, 4.007, -1.417], [-8.014, 8.014, -1.417], [0.0, 0.0, -1.417], [-8.014, 6.011, 0.0], [0.0, 6.011, 0.0], [-4.007, 6.011, 0.0], [-8.014, 10.018, 0.0], [0.0, 2.004, 0.0], [-2.004, 6.011, 1.417], [2.004, 2.004, 1.417], [-2.004, 2.004, 1.417], [-6.011, 6.011, 1.417], [-6.011, 10.018, 1.417], [-2.004, 8.014, 2.834], [2.004, 4.007, 2.834], [-2.004, 4.007, 2.834], [-6.011, 8.014, 2.834], [-10.018, 8.014, 2.834], [0.0, 4.007, 4.25], [-8.014, 8.014, 4.25], [0.0, 0.0, 4.25], [-4.007, 4.007, 4.25], [-4.007, 8.014, 4.25], [0.015, 6.011, 5.654], [-8.058, 10.021, 5.677], [-0.011, 2.005, 5.671], [-3.974, 6.02, 5.654], [-8.014, 6.016, 5.666], [-5.978, 6.018, 7.005], [-6.039, 10.059, 7.015], [-1.973, 5.864, 7.075], [1.955, 2.139, 7.127], [-2.012, 2.058, 7.132], [-5.925, 4.001, 8.411], [-10.02, 8.039, 8.466], [-6.04, 8.039, 8.462], [-1.824, 3.992, 8.574], [1.867, 4.089, 8.586], [-3.965, 7.998, 9.657], [-3.866, 3.773, 9.727], [-0.046, 0.006, 9.74], [-8.071, 8.104, 9.991], [-8.832, 10.126, 11.283], [-0.068, 5.869, 11.346], [1.568, 4.06, 11.52], [-9.345, 6.778, 11.851], [-0.373, 1.696, 11.866], [-3.122, 8.128, 11.903], [-6.431, 7.651, 11.898], [-3.433, 5.032, 12.001], [-0.791, 4.198, 13.241], [-7.388, 11.165, 13.262], [-5.809, 5.694, 13.378], [1.579, 2.199, 13.555], [-4.99, 8.864, 13.574], [-3.843, 3.197, 13.68], [-8.134, 7.888, 14.124], [-1.648, 1.148, 14.256], [-2.866, 6.574, 14.218], [0.441, 3.17, 15.72], [-6.21, 9.903, 15.7], [-8.84, 10.552, 15.694], [-7.551, 5.266, 15.711], [-0.266, 5.778, 15.71], [-2.283, 3.809, 15.743], [-10.872, 8.6, 15.707], [-5.497, 7.219, 15.762], [-4.872, 4.504, 15.799], [-2.905, 6.528, 17.322], [-1.564, 1.172, 17.315], [-8.212, 7.898, 17.275], [-0.686, 4.288, 17.806], [-7.332, 10.999, 17.794], [-6.002, 5.657, 17.823], [-3.784, 3.41, 18.335], [1.566, 2.082, 18.313], [-5.109, 8.781, 18.341], [-1.134, 2.776, 19.916], [-7.801, 9.441, 19.876], [-2.454, 8.128, 19.922], [-1.801, 5.438, 19.916], [3.547, 4.108, 19.896], [-7.123, 6.788, 19.919], [0.868, 4.764, 19.889], [-9.807, 7.454, 19.891], [-4.455, 6.124, 19.92], [-3.808, 3.468, 21.487], [1.523, 2.134, 21.464], [-5.128, 8.813, 21.499], [-1.594, 1.239, 21.988], [-8.255, 7.91, 21.998], [-2.91, 6.609, 22.032], [-0.686, 4.388, 22.516], [-7.392, 11.019, 22.46], [-6.012, 5.69, 22.551]]}}, {"contact_face": "(100)", "contact_strains_percent": [6.2, 6.2], "area_angstrom2": 64.2, "formula": "Hf18Mo32Se36Zn29", "electron_barrier_eV": 1.02, "hole_barrier_eV": 1.27, "interface_energy_J_per_m2": 0.38, "rough_electron_barriers_at_the_semiconductors_upper_and_lower_faces_from_the_field_in_its_middle_eV": [0.74, 1.31], "k_mesh": [4, 4, 1], "largest_force_eV_per_angstrom": 0.119, "relaxation_settled": true, "thickest_mixed_layer_angstrom": 0.0, "contact_atoms": 50, "contact_atoms_over_3.6_angstrom_from_the_semiconductors": 34, "structure_from_the_learned_potential": {"lattice_angstrom": [[8.015, 0.0, 0.0], [0.0, 8.015, 0.0], [-3.032, 4.003, 38.201]], "species": ["Mo", "Mo", "Mo", "Mo", "Hf", "Hf", "Mo", "Mo", "Mo", "Mo", "Hf", "Hf", "Se", "Se", "Se", "Se", "Zn", "Zn", "Se", "Se", "Se", "Se", "Zn", "Zn", "Zn", "Zn", "Se", "Se", "Se", "Se", "Zn", "Zn", "Zn", "Zn", "Se", "Se", "Se", "Se", "Zn", "Zn", "Zn", "Zn", "Se", "Se", "Se", "Se", "Zn", "Zn", "Zn", "Zn", "Se", "Se", "Se", "Se", "Zn", "Zn", "Zn", "Zn", "Se", "Se", "Se", "Se", "Zn", "Zn", "Zn", "Zn", "Se", "Se", "Se", "Se", "Zn", "Zn", "Zn", "Se", "Se", "Se", "Se", "Hf", "Hf", "Mo", "Mo", "Mo", "Mo", "Hf", "Hf", "Mo", "Mo", "Mo", "Mo", "Hf", "Hf", "Mo", "Mo", "Mo", "Mo", "Hf", "Hf", "Mo", "Mo", "Mo", "Mo", "Hf", "Hf", "Mo", "Mo", "Mo", "Mo", "Hf", "Hf", "Mo", "Mo", "Mo", "Mo", "Hf", "Hf"], "cartesian_positions_angstrom": [[4.654, 5.396, -14.508], [2.648, 7.408, -14.481], [0.66, 1.367, -14.47], [6.645, 3.4, -14.464], [7.578, 6.488, -13.724], [3.568, 2.478, -13.71], [2.587, 5.309, -12.847], [4.742, 7.459, -12.834], [0.683, 3.437, -12.808], [6.626, 1.33, -12.805], [5.672, 4.455, -11.931], [1.812, 0.138, -11.804], [0.328, 5.659, -11.315], [4.299, 1.695, -11.282], [3.876, 6.152, -10.838], [0.09, 1.969, -10.802], [6.035, 1.865, -9.217], [1.936, 2.092, -8.926], [5.972, 4.126, -8.66], [1.995, 7.855, -8.552], [2.031, 4.302, -8.473], [6.028, 7.705, -8.476], [7.999, 4.061, -7.144], [4.058, 7.972, -7.092], [4.02, 4.039, -7.092], [7.972, -0.019, -7.063], [4.01, 6.005, -5.633], [4.01, 1.998, -5.699], [-0.002, 6.001, -5.643], [-0.006, 2.034, -5.701], [6.011, 2.004, -4.25], [6.011, 6.011, -4.25], [2.004, 2.004, -4.25], [2.004, 6.011, -4.25], [6.011, 4.007, -2.834], [6.011, 8.014, -2.834], [2.004, 4.007, -2.834], [2.004, 8.014, -2.834], [0.0, 8.014, -1.417], [0.0, 4.007, -1.417], [4.007, 8.014, -1.417], [4.007, 4.007, -1.417], [0.0, 2.004, 0.0], [0.0, 6.011, 0.0], [4.007, 2.004, 0.0], [4.007, 6.011, 0.0], [2.004, 6.011, 1.417], [2.004, 2.004, 1.417], [6.011, 6.011, 1.417], [6.011, 2.004, 1.417], [2.004, 8.014, 2.834], [2.004, 4.007, 2.834], [6.011, 8.014, 2.834], [6.011, 4.007, 2.834], [4.007, 4.007, 4.25], [4.007, 8.014, 4.25], [0.0, 4.007, 4.25], [0.0, 0.0, 4.25], [4.006, 6.002, 5.69], [4.023, 2.014, 5.685], [-0.005, 6.008, 5.668], [-0.019, 2.003, 5.686], [2.009, 2.13, 7.055], [6.02, 5.894, 7.076], [1.991, 5.895, 7.077], [6.006, 2.128, 7.118], [2.008, 0.013, 8.422], [5.994, 7.991, 8.43], [1.784, 3.999, 8.577], [6.166, 4.036, 8.662], [3.946, 3.946, 9.412], [7.998, 8.014, 9.723], [4.012, 7.852, 9.762], [4.179, 2.001, 11.095], [0.198, 5.983, 11.097], [3.853, 5.898, 11.508], [7.895, 1.734, 11.599], [6.547, 4.349, 12.336], [2.486, 0.356, 12.448], [1.666, 5.321, 13.109], [5.652, 1.336, 13.125], [7.494, 7.424, 13.135], [3.493, 3.419, 13.157], [4.651, 6.456, 14.052], [0.639, 2.467, 14.083], [7.585, 5.397, 14.825], [5.592, 3.402, 14.814], [3.576, 1.395, 14.844], [1.569, 7.381, 14.852], [2.626, 4.451, 15.78], [6.63, 0.431, 15.778], [5.618, 5.412, 16.623], [1.608, 1.404, 16.63], [3.605, 7.43, 16.624], [7.598, 3.439, 16.624], [4.612, 2.421, 17.49], [0.6, 6.423, 17.504], [3.608, 5.428, 18.403], [7.612, 1.424, 18.401], [5.601, 7.424, 18.402], [1.593, 3.417, 18.402], [6.605, 4.42, 19.266], [2.598, 0.414, 19.264], [1.59, 5.431, 20.135], [5.593, 1.426, 20.131], [7.608, 7.418, 20.136], [3.605, 3.414, 20.136], [0.586, 2.423, 21.036], [4.595, 6.426, 21.038], [7.591, 5.414, 21.918], [3.583, 1.404, 21.906], [1.599, 7.438, 21.914], [5.611, 3.437, 21.915], [2.575, 4.463, 22.751], [6.56, 0.424, 22.741]]}, "structure_relaxed_in_r2scan": {"lattice_angstrom": [[8.015, 0.0, 0.0], [0.0, 8.015, 0.0], [-2.968, 3.996, 38.221]], "species": ["Mo", "Mo", "Mo", "Mo", "Hf", "Hf", "Mo", "Mo", "Mo", "Mo", "Hf", "Hf", "Se", "Se", "Se", "Se", "Zn", "Zn", "Se", "Se", "Se", "Se", "Zn", "Zn", "Zn", "Zn", "Se", "Se", "Se", "Se", "Zn", "Zn", "Zn", "Zn", "Se", "Se", "Se", "Se", "Zn", "Zn", "Zn", "Zn", "Se", "Se", "Se", "Se", "Zn", "Zn", "Zn", "Zn", "Se", "Se", "Se", "Se", "Zn", "Zn", "Zn", "Zn", "Se", "Se", "Se", "Se", "Zn", "Zn", "Zn", "Zn", "Se", "Se", "Se", "Se", "Zn", "Zn", "Zn", "Se", "Se", "Se", "Se", "Hf", "Hf", "Mo", "Mo", "Mo", "Mo", "Hf", "Hf", "Mo", "Mo", "Mo", "Mo", "Hf", "Hf", "Mo", "Mo", "Mo", "Mo", "Hf", "Hf", "Mo", "Mo", "Mo", "Mo", "Hf", "Hf", "Mo", "Mo", "Mo", "Mo", "Hf", "Hf", "Mo", "Mo", "Mo", "Mo", "Hf", "Hf"], "cartesian_positions_angstrom": [[4.616, 5.418, -14.499], [2.64, 7.395, -14.496], [0.647, 1.366, -14.502], [6.631, 3.396, -14.454], [7.565, 6.484, -13.783], [3.543, 2.466, -13.755], [2.586, 5.268, -12.86], [4.753, 7.431, -12.86], [0.638, 3.423, -12.8], [6.627, 1.366, -12.815], [5.634, 4.472, -11.919], [1.813, 0.074, -11.829], [0.277, 5.676, -11.351], [4.325, 1.721, -11.314], [3.857, 6.169, -10.83], [0.132, 1.888, -10.772], [6.077, 1.854, -9.197], [1.95, 2.102, -8.9], [5.974, 4.132, -8.69], [2.012, 7.856, -8.53], [2.031, 4.324, -8.466], [6.032, 7.693, -8.454], [7.999, 4.072, -7.148], [4.061, 7.969, -7.078], [4.024, 4.045, -7.1], [7.987, -0.018, -7.059], [4.014, 6.001, -5.62], [4.013, 2.006, -5.693], [-0.004, 6.004, -5.633], [-0.007, 2.04, -5.697], [6.011, 2.004, -4.25], [6.011, 6.011, -4.25], [2.004, 2.004, -4.25], [2.004, 6.011, -4.25], [6.011, 4.007, -2.834], [6.011, 8.014, -2.834], [2.004, 4.007, -2.834], [2.004, 8.014, -2.834], [0.0, 8.014, -1.417], [0.0, 4.007, -1.417], [4.007, 8.014, -1.417], [4.007, 4.007, -1.417], [0.0, 2.004, 0.0], [0.0, 6.011, 0.0], [4.007, 2.004, 0.0], [4.007, 6.011, 0.0], [2.004, 6.011, 1.417], [2.004, 2.004, 1.417], [6.011, 6.011, 1.417], [6.011, 2.004, 1.417], [2.004, 8.014, 2.834], [2.004, 4.007, 2.834], [6.011, 8.014, 2.834], [6.011, 4.007, 2.834], [4.007, 4.007, 4.25], [4.007, 8.014, 4.25], [0.0, 4.007, 4.25], [0.0, 0.0, 4.25], [4.003, 6.002, 5.678], [4.014, 2.012, 5.67], [-0.01, 6.008, 5.653], [-0.027, 2.003, 5.67], [1.997, 2.122, 7.044], [6.017, 5.898, 7.074], [1.985, 5.893, 7.069], [5.997, 2.115, 7.11], [1.987, 0.012, 8.398], [5.954, 7.991, 8.438], [1.769, 3.994, 8.558], [6.175, 4.027, 8.629], [3.949, 3.906, 9.321], [7.978, 7.981, 9.714], [3.968, 7.844, 9.8], [4.168, 2.04, 11.083], [0.118, 5.927, 11.054], [3.785, 5.956, 11.551], [7.968, 1.654, 11.642], [6.57, 4.369, 12.428], [2.503, 0.371, 12.437], [1.634, 5.351, 13.111], [5.67, 1.304, 13.147], [7.526, 7.43, 13.141], [3.501, 3.423, 13.219], [4.654, 6.439, 14.123], [0.626, 2.46, 14.161], [7.607, 5.4, 14.871], [5.577, 3.388, 14.824], [3.595, 1.412, 14.856], [1.57, 7.389, 14.869], [2.629, 4.462, 15.793], [6.633, 0.437, 15.788], [5.623, 5.421, 16.663], [1.618, 1.404, 16.66], [3.605, 7.437, 16.652], [7.597, 3.434, 16.662], [4.623, 2.452, 17.538], [0.614, 6.454, 17.541], [3.627, 5.442, 18.427], [7.629, 1.434, 18.429], [5.615, 7.441, 18.421], [1.611, 3.428, 18.42], [6.619, 4.437, 19.288], [2.618, 0.432, 19.287], [1.615, 5.439, 20.143], [5.619, 1.431, 20.14], [7.636, 7.434, 20.161], [3.623, 3.425, 20.162], [0.612, 2.437, 21.032], [4.615, 6.447, 21.038], [7.641, 5.414, 21.923], [3.619, 1.389, 21.908], [1.647, 7.434, 21.919], [5.646, 3.422, 21.912], [2.618, 4.475, 22.782], [6.587, 0.421, 22.773]]}}], "notes_on_the_results": {"notes": ["in cells 1, 2 and 3 the two interfaces together are rich in the semiconductor's anions, as the search could choose among a face's endings and add atoms; a real contact with fewer to draw on could have another barrier", "in 2 of its 3 cells the two crystals have mixed, so the interface isn't abrupt: the barrier there is that of the mixed layer found, and not of the contact's own crystal and face, and the interface energy includes the heat of that reaction, as far as this thin cell and short search let it go", "the search could add or remove atoms at the chemical potentials given, as if from a reservoir, and the interface energy includes what that gained; had the two crystals been their only source, with pure elements left over, the same cells would give 1.20 J/m², or less if those elements reacted in turn", "the calculated gap is 0.2 to 0.4 eV narrower than the measured one"]}, "run_times": ["structure search with the learned potential PET-MAD, 3 runs (87 to 149 atoms): 493 to 618 s each on 16 vCPUs (AMD EPYC).", "r²SCAN relaxation in our DFT code, 3 runs (87 to 149 atoms): 273 to 388 s each on 16 vCPUs (AMD EPYC).", "r²SCAN single point in our DFT code (87 atoms): 783 s on 16 vCPUs (Intel Xeon).", "r²SCAN single point in our DFT code (149 atoms): 213 s on 60 vCPUs (Intel Xeon).", "r²SCAN single point in our DFT code (115 atoms): 393 s on 16 vCPUs (AMD EPYC)."]}